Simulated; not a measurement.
{"material": "amorphous B₂O₃ on InGaAs₂", "family": "amorphous insulators on silicon, germanium and other cubic channels", "design": {"channel": "InGaAs2", "host": "B", "guest": null, "share": 0.4, "nitrogen": 0}, "what": "one periodic stack of amorphous B₂O₃ and InGaAs₂(001), with two interfaces", "formula": "Ga24In24As40B72O120", "method": "A stack is periodic, with two abrupt interfaces on InGaAs₂(001), and has no native oxide, interlayer, hydrogen or fixed charge. Both of the channel's faces end in Ga and In. The insulator has just enough extra anions to take the electrons of the faces' cut bonds. The channel is an unstrained, ordered cell of eight atoms, and not a random alloy. The insulator was melted and quenched between the faces by the learned potential PET-MAD, with every mass set to 25 u, under restraints that keep the channel whole, its back bonds free of anions, the anions apart and the film unpolarised. Then r²SCAN relaxed it for up to about eight steps at one k-point, with the channel's inner planes held, and lined up the two sides by the potentials at their atoms. The insulator's edges are medians over 6 cells of the glass alone, which PET-MAD quenched and r²SCAN relaxed. They are from PBE0 with 1/ε∞ of exact exchange, in one snapshot of PET-MAD's zero-point and 300 K vibrations. The channel's edges are HSE06's at r²SCAN's lattice, with the valence edge raised as spin–orbit coupling raises r²SCAN's. The code is our DFT code, but for the channel's lattice and spin–orbit shift and the glass's ε∞, which are VASP's.", "check_against_measurements": {"summary": "This method failed its check, against internal photoemission from one group on 12 channels and photoemission from seven groups on silicon. Between channels, a change in the insulator's conduction edge over the channel's valence edge was 0.68 eV off (root mean square), where 0.5 was allowed and predicting no change gives 0.70. A change of insulator was 0.69 eV off for electrons, against 0.64, and 0.87 for holes, against 0.92. Without silica, both were about twice as far off as predicting no change. Against internal photoemission, the conduction edges of insulators other than silica lay 0.5 eV too low on silicon, on average, and 0.5 eV too high on germanium. Barriers for holes were 0.7 eV too high on average, and Al₂O₃'s and HfO₂'s on silicon 0.9 to 2.3 eV too high. Nine of the alloy channels weren't compared, SiGe among them. The channel's gap, which the barrier for electrons subtracts, is unchecked, as are the density, the permittivity and the bonds.", "properties": {}}, "caveats": ["The potential feels no long-range field, and it sets where the ions near the interface end up, and so the interface's dipole. Melting eight pairs again in r²SCAN moved their mean barriers by up to 0.7 eV, and the standard errors leave that out.", "A stack has a gap if r²SCAN gives it over 0.3 eV at its one k-point. The others are averaged in, and the mean is unsound if they are the majority.", "By our own rule, a cell is partly crystallised if its cations' strongest Bragg peak is over half a perfect crystal's. Glassy ones have 0.15 to 0.4 of it, and some lie between.", "The hybrid's gaps of these glasses can miss those of real films by about 2 eV either way. Silica's is 9.9 eV against a measured 8.9 (Afanas'ev and Stesmans, 2000)."], "this_stack": {"electron_barrier_ev": 4.931, "hole_barrier_ev": 4.932, "r2scan_gap_at_one_k_point_ev": 1.608}, "mean_of_all_stacks": {"electron_barrier_ev": 5.059, "hole_barrier_ev": 4.804, "percent_with_a_gap": 100.0}, "partly_crystallised": false, "strongest_bragg_peak_of_the_cations": 0.125, "mean_atom_of_the_channel_faces": {"bonds_to_insulator_anions": 2.375, "bonds_to_insulator_cations": 0.062, "bonds_along_the_face": 0.0, "share_with_under_four_bonds": 0.0}, "largest_force_left_ev_angstrom": 0.064, "quench_ps": 13.8, "structure_from_learned_potential": {"lattice_angstrom": [[11.782, 0.0, 0.0], [0.0, 11.782, 0.0], [0.0, 0.0, 36.309]], "sites_fractional": [["Ga", 0.0073, 0.9953, 0.3975], ["In", 0.1639, 0.2201, 0.4097], ["Ga", 0.999, 0.5274, 0.3981], ["In", 0.2209, 0.7129, 0.4072], ["Ga", 0.4951, 0.0241, 0.3944], ["In", 0.8167, 0.2803, 0.4186], ["Ga", 0.5391, 0.5046, 0.399], ["In", 0.7592, 0.7692, 0.4016], ["As", 0.1054, 0.3776, 0.3638], ["As", 0.3644, 0.1506, 0.3665], ["As", 0.1226, 0.8624, 0.3626], ["As", 0.3928, 0.6246, 0.3677], ["As", 0.6345, 0.3521, 0.367], ["As", 0.8832, 0.1339, 0.3662], ["As", 0.606, 0.8771, 0.3627], ["As", 0.8842, 0.6442, 0.3574], ["Ga", 0.9971, 0.2504, 0.3231], ["In", 0.2535, 0.0025, 0.3254], ["Ga", 0.0075, 0.7578, 0.3204], ["In", 0.256, 0.5003, 0.326], ["Ga", 0.5015, 0.253, 0.3252], ["In", 0.7503, 0.0044, 0.3249], ["Ga", 0.4948, 0.7459, 0.3234], ["In", 0.7466, 0.4955, 0.3252], ["As", 0.1151, 0.125, 0.2839], ["As", 0.385, 0.375, 0.2839], ["As", 0.1151, 0.625, 0.2839], ["As", 0.385, 0.875, 0.2839], ["As", 0.6151, 0.125, 0.2839], ["As", 0.885, 0.375, 0.2839], ["As", 0.6151, 0.625, 0.2839], ["As", 0.885, 0.875, 0.2839], ["Ga", 0.0, 0.0, 0.2434], ["In", 0.25, 0.25, 0.2434], ["Ga", 0.0, 0.5, 0.2434], ["In", 0.25, 0.75, 0.2434], ["Ga", 0.5, 0.0, 0.2434], ["In", 0.75, 0.25, 0.2434], ["Ga", 0.5, 0.5, 0.2434], ["In", 0.75, 0.75, 0.2434], ["As", 0.1151, 0.375, 0.2028], ["As", 0.385, 0.125, 0.2028], ["As", 0.1151, 0.875, 0.2028], ["As", 0.385, 0.625, 0.2028], ["As", 0.6151, 0.375, 0.2028], ["As", 0.885, 0.125, 0.2028], ["As", 0.6151, 0.875, 0.2028], ["As", 0.885, 0.625, 0.2028], ["Ga", 0.0, 0.25, 0.1622], ["In", 0.25, 0.0, 0.1622], ["Ga", 0.0, 0.75, 0.1622], ["In", 0.25, 0.5, 0.1622], ["Ga", 0.5, 0.25, 0.1622], ["In", 0.75, 0.0, 0.1622], ["Ga", 0.5, 0.75, 0.1622], ["In", 0.75, 0.5, 0.1622], ["As", 0.1151, 0.125, 0.1217], ["As", 0.385, 0.375, 0.1217], ["As", 0.1151, 0.625, 0.1217], ["As", 0.385, 0.875, 0.1217], ["As", 0.6151, 0.125, 0.1217], ["As", 0.885, 0.375, 0.1217], ["As", 0.6151, 0.625, 0.1217], ["As", 0.885, 0.875, 0.1217], ["Ga", 0.0067, 0.9927, 0.0807], ["In", 0.2515, 0.2452, 0.0797], ["Ga", 0.0029, 0.4963, 0.0829], ["In", 0.2516, 0.7513, 0.0789], ["Ga", 0.5088, 0.9884, 0.0834], ["In", 0.7539, 0.2421, 0.0803], ["Ga", 0.4948, 0.5044, 0.0833], ["In", 0.7576, 0.7445, 0.0807], ["As", 0.103, 0.3681, 0.0407], ["As", 0.3934, 0.1073, 0.0433], ["As", 0.1262, 0.8824, 0.0359], ["As", 0.3813, 0.6141, 0.0377], ["As", 0.6081, 0.3782, 0.0471], ["As", 0.8784, 0.0984, 0.0409], ["As", 0.6255, 0.8737, 0.0418], ["As", 0.89, 0.6114, 0.0405], ["Ga", 0.9652, 0.2467, 0.0046], ["In", 0.275, 0.007, 0.9918], ["Ga", 0.0121, 0.7366, 0.0035], ["In", 0.2351, 0.4885, 0.9979], ["Ga", 0.5159, 0.236, 0.0088], ["In", 0.7276, 0.0133, 0.9914], ["Ga", 0.5302, 0.7236, 0.0061], ["In", 0.7523, 0.4723, 0.0033], ["O", 0.7464, 0.2983, 0.4686], ["O", 0.0438, 0.8814, 0.6328], ["B", 0.4841, 0.4933, 0.8892], ["O", 0.4079, 0.4526, 0.7907], ["B", 0.9074, 0.036, 0.6673], ["O", 0.9425, 0.5232, 0.4892], ["O", 0.1824, 0.9741, 0.5449], ["O", 0.8942, 0.0278, 0.9163], ["O", 0.5326, 0.1582, 0.7812], ["O", 0.1637, 0.2962, 0.4653], ["O", 0.7332, 0.1154, 0.7768], ["O", 0.0143, 0.3457, 0.5059], ["O", 0.1867, 0.7906, 0.9466], ["B", 0.2938, 0.9007, 0.74], ["B", 0.6892, 0.3475, 0.6754], ["O", 0.0193, 0.4036, 0.7461], ["O", 0.2673, 0.3762, 0.6605], ["B", 0.0079, 0.4393, 0.8886], ["B", 0.6445, 0.187, 0.7846], ["B", 0.5354, 0.9944, 0.4574], ["B", 0.8052, 0.5174, 0.6707], ["B", 0.2788, 0.9245, 0.667], ["B", 0.1099, 0.5635, 0.6266], ["O", 0.6854, 0.3382, 0.8855], ["O", 0.3839, 0.8353, 0.7503], ["B", 0.462, 0.3721, 0.4607], ["O", 0.9074, 0.2378, 0.582], ["B", 0.4985, 0.9995, 0.5702], ["B", 0.9666, 0.4459, 0.5166], ["B", 0.778, 0.552, 0.4284], ["O", 0.7105, 0.2142, 0.5866], ["O", 0.0206, 0.0598, 0.6626], ["O", 0.8573, 0.5801, 0.5986], ["B", 0.4361, 0.7838, 0.6599], ["B", 0.0451, 0.5524, 0.8323], ["O", 0.7364, 0.865, 0.4593], ["B", 0.1612, 0.0289, 0.7757], ["B", 0.0814, 0.0229, 0.5391], ["B", 0.0305, 0.4916, 0.7703], ["O", 0.2861, 0.9692, 0.4884], ["O", 0.0443, 0.6474, 0.6143], ["O", 0.0157, 0.9966, 0.5085], ["B", 0.618, 0.8287, 0.9475], ["B", 0.4492, 0.4828, 0.5698], ["O", 0.9848, 0.2795, 0.4422], ["O", 0.0005, 0.9867, 0.8607], ["B", 0.6079, 0.5155, 0.5242], ["B", 0.3486, 0.6554, 0.9132], ["O", 0.832, 0.1933, 0.8853], ["O", 0.1394, 0.1697, 0.9079], ["O", 0.4006, 0.2351, 0.6716], ["O", 0.8171, 0.6336, 0.4537], ["B", 0.8286, 0.9363, 0.4519], ["O", 0.0497, 0.5282, 0.869], ["B", 0.0447, 0.3103, 0.4715], ["O", 0.5502, 0.4525, 0.9168], ["O", 0.9607, 0.7901, 0.7767], ["B", 0.3143, 0.357, 0.5433], ["B", 0.6573, 0.3537, 0.4817], ["B", 0.9362, 0.7736, 0.9302], ["O", 0.2597, 0.3999, 0.513], ["O", 0.3553, 0.3197, 0.4606], ["O", 0.7677, 0.295, 0.6964], ["O", 0.3611, 0.1472, 0.7491], ["B", 0.6355, 0.3708, 0.9175], ["O", 0.9284, 0.2327, 0.7279], ["O", 0.8364, 0.111, 0.6842], ["O", 0.0561, 0.4683, 0.8066], ["B", 0.9293, 0.6622, 0.6119], ["O", 0.347, 0.7698, 0.9076], ["O", 0.0685, 0.1744, 0.847], ["B", 0.4196, 0.1807, 0.5562], ["B", 0.7794, 0.2869, 0.8712], ["O", 0.587, 0.3054, 0.665], ["B", 0.8643, 0.6067, 0.4878], ["O", 0.6672, 0.3349, 0.9515], ["B", 0.9414, 0.1555, 0.5587], ["B", 0.881, 0.5624, 0.9254], ["O", 0.6853, 0.8124, 0.5206], ["O", 0.5153, 0.8001, 0.9628], ["O", 0.3481, 0.4259, 0.5713], ["O", 0.4884, 0.4408, 0.8552], ["O", 0.205, 0.9906, 0.6473], ["O", 0.4841, 0.5453, 0.5991], ["B", 0.7345, 0.2475, 0.9691], ["B", 0.8686, 0.4829, 0.5789], ["B", 0.298, 0.2838, 0.6803], ["O", 0.8265, 0.6657, 0.5176], ["B", 0.7851, 0.3209, 0.8044], ["O", 0.3963, 0.708, 0.5768], ["B", 0.9339, 0.3271, 0.75], ["B", 0.8006, 0.2848, 0.5835], ["B", 0.4531, 0.6552, 0.6048], ["O", 0.0218, 0.6616, 0.822], ["B", 0.8577, 0.8373, 0.7713], ["O", 0.6759, 0.5846, 0.4138], ["O", 0.7851, 0.1542, 0.9486], ["O", 0.568, 0.7581, 0.7507], ["O", 0.7795, 0.5583, 0.9462], ["O", 0.9202, 0.4595, 0.9137], ["O", 0.8622, 0.9355, 0.6546], ["B", 0.8375, 0.1278, 0.9161], ["O", 0.1039, 0.5983, 0.4252], ["O", 0.3273, 0.841, 0.5361], ["O", 0.4755, 0.4721, 0.4435], ["O", 0.9326, 0.8043, 0.9663], ["O", 0.4814, 0.7885, 0.6942], ["O", 0.2314, 0.2454, 0.7082], ["O", 0.0491, 0.3338, 0.8862], ["O", 0.3538, 0.858, 0.6481], ["B", 0.447, 0.4487, 0.8217], ["O", 0.4104, 0.0648, 0.5568], ["O", 0.094, 0.445, 0.6279], ["O", 0.6764, 0.4563, 0.5006], ["O", 0.0328, 0.2016, 0.9622], ["B", 0.3089, 0.2721, 0.9642], ["O", 0.5983, 0.0513, 0.5802], ["O", 0.6732, 0.289, 0.7997], ["O", 0.4168, 0.5859, 0.8935], ["B", 0.054, 0.0618, 0.8378], ["O", 0.5317, 0.2283, 0.7217], ["O", 0.5755, 0.9487, 0.4898], ["B", 0.1998, 0.4536, 0.6457], ["O", 0.5131, 0.4671, 0.5385], ["O", 0.7621, 0.7713, 0.7668], ["O", 0.4813, 0.7043, 0.6374], ["O", 0.3291, 0.2416, 0.5442], ["O", 0.6503, 0.9386, 0.7594], ["O", 0.8263, 0.3294, 0.8395], ["O", 0.9521, 0.8441, 0.9012], ["O", 0.1645, 0.1254, 0.7547], ["O", 0.9494, 0.4696, 0.5525], ["B", 0.9299, 0.8587, 0.6361], ["O", 0.6865, 0.7369, 0.9338], ["O", 0.4202, 0.2605, 0.9707], ["O", 0.274, 0.6095, 0.9395], ["O", 0.2544, 0.3702, 0.9574], ["B", 0.6099, 0.1673, 0.5778], ["B", 0.6655, 0.8768, 0.4908], ["B", 0.9981, 0.6848, 0.7856], ["B", 0.6989, 0.6435, 0.9543], ["B", 0.2619, 0.3406, 0.4807], ["O", 0.882, 0.7645, 0.621], ["B", 0.7164, 0.6999, 0.5233], ["O", 0.4863, 0.8866, 0.5749], ["O", 0.848, 0.954, 0.7717], ["O", 0.519, 0.2324, 0.5668], ["O", 0.1149, 0.0645, 0.4244], ["B", 0.4013, 0.8148, 0.5633], ["O", 0.8498, 0.4665, 0.4179], ["O", 0.8268, 0.3123, 0.9887], ["B", 0.4749, 0.7953, 0.7312], ["O", 0.6431, 0.6197, 0.9867], ["O", 0.7887, 0.3996, 0.5854], ["O", 0.122, 0.6318, 0.9806], ["O", 0.3141, 0.9436, 0.9415], ["O", 0.8518, 0.3497, 0.7758], ["O", 0.4295, 0.958, 0.4433], ["B", 0.9145, 0.0512, 0.5035], ["O", 0.2895, 0.8101, 0.4478], ["B", 0.2658, 0.9297, 0.5231], ["O", 0.0917, 0.0204, 0.8055], ["B", 0.2851, 0.84, 0.9311], ["B", 0.0903, 0.9791, 0.6471], ["O", 0.0403, 0.0976, 0.565], ["O", 0.6327, 0.6266, 0.5326], ["O", 0.8893, 0.5748, 0.6769], ["O", 0.9368, 0.6594, 0.9203], ["O", 0.8468, 0.0266, 0.474], ["B", 0.131, 0.1861, 0.9449], ["O", 0.0122, 0.6015, 0.7596], ["O", 0.2172, 0.5715, 0.6434], ["O", 0.2699, 0.931, 0.7045], ["O", 0.6636, 0.9326, 0.9468], ["B", 0.8463, 0.2113, 0.7027], ["B", 0.4716, 0.1791, 0.75], ["O", 0.6569, 0.1824, 0.9941], ["B", 0.1905, 0.6786, 0.9543], ["O", 0.5931, 0.0591, 0.4335], ["O", 0.8872, 0.9069, 0.4214], ["B", 0.5052, 0.2548, 0.686], ["B", 0.7428, 0.0028, 0.7687], ["O", 0.8761, 0.1296, 0.5281], ["O", 0.5473, 0.3136, 0.4774], ["O", 0.2243, 0.9348, 0.7678], ["B", 0.2541, 0.1719, 0.7364], ["O", 0.7133, 0.4577, 0.6642], ["B", 0.6596, 0.8211, 0.7587], ["B", 0.3298, 0.9066, 0.46], ["O", 0.2359, 0.1726, 0.9648], ["B", 0.9494, 0.9564, 0.8924], ["B", 0.0827, 0.2255, 0.88]]}, "structure_after_r2scan": {"lattice_angstrom": [[11.782, 0.0, 0.0], [0.0, 11.782, 0.0], [0.0, 0.0, 36.309]], "sites_fractional": [["Ga", 0.0078, 0.9917, 0.3993], ["In", 0.1548, 0.2206, 0.4127], ["Ga", 0.9986, 0.5268, 0.3978], ["In", 0.2219, 0.7128, 0.4088], ["Ga", 0.493, 0.0211, 0.395], ["In", 0.8133, 0.2809, 0.42], ["Ga", 0.539, 0.5029, 0.3988], ["In", 0.7588, 0.7676, 0.4033], ["As", 0.1052, 0.3757, 0.3646], ["As", 0.3626, 0.1512, 0.3682], ["As", 0.1232, 0.8613, 0.3635], ["As", 0.3933, 0.626, 0.3683], ["As", 0.6334, 0.3494, 0.3671], ["As", 0.8839, 0.1325, 0.368], ["As", 0.6063, 0.8749, 0.3639], ["As", 0.8815, 0.6444, 0.3578], ["Ga", 0.9966, 0.2487, 0.3237], ["In", 0.254, 0.0032, 0.3262], ["Ga", 0.0068, 0.7573, 0.321], ["In", 0.2563, 0.5005, 0.3267], ["Ga", 0.4993, 0.2506, 0.3255], ["In", 0.7504, 0.004, 0.3258], ["Ga", 0.495, 0.7459, 0.3235], ["In", 0.745, 0.494, 0.3254], ["As", 0.1151, 0.125, 0.2839], ["As", 0.385, 0.375, 0.2839], ["As", 0.1151, 0.625, 0.2839], ["As", 0.385, 0.875, 0.2839], ["As", 0.6151, 0.125, 0.2839], ["As", 0.885, 0.375, 0.2839], ["As", 0.6151, 0.625, 0.2839], ["As", 0.885, 0.875, 0.2839], ["Ga", 0.0, 0.0, 0.2434], ["In", 0.25, 0.25, 0.2434], ["Ga", 0.0, 0.5, 0.2434], ["In", 0.25, 0.75, 0.2434], ["Ga", 0.5, 0.0, 0.2434], ["In", 0.75, 0.25, 0.2434], ["Ga", 0.5, 0.5, 0.2434], ["In", 0.75, 0.75, 0.2434], ["As", 0.1151, 0.375, 0.2028], ["As", 0.385, 0.125, 0.2028], ["As", 0.1151, 0.875, 0.2028], ["As", 0.385, 0.625, 0.2028], ["As", 0.6151, 0.375, 0.2028], ["As", 0.885, 0.125, 0.2028], ["As", 0.6151, 0.875, 0.2028], ["As", 0.885, 0.625, 0.2028], ["Ga", 0.0, 0.25, 0.1622], ["In", 0.25, 0.0, 0.1622], ["Ga", 0.0, 0.75, 0.1622], ["In", 0.25, 0.5, 0.1622], ["Ga", 0.5, 0.25, 0.1622], ["In", 0.75, 0.0, 0.1622], ["Ga", 0.5, 0.75, 0.1622], ["In", 0.75, 0.5, 0.1622], ["As", 0.1151, 0.125, 0.1217], ["As", 0.385, 0.375, 0.1217], ["As", 0.1151, 0.625, 0.1217], ["As", 0.385, 0.875, 0.1217], ["As", 0.6151, 0.125, 0.1217], ["As", 0.885, 0.375, 0.1217], ["As", 0.6151, 0.625, 0.1217], ["As", 0.885, 0.875, 0.1217], ["Ga", 0.0039, 0.996, 0.0803], ["In", 0.2489, 0.2485, 0.08], ["Ga", 0.0013, 0.4992, 0.0823], ["In", 0.2503, 0.7542, 0.0788], ["Ga", 0.5068, 0.9909, 0.0828], ["In", 0.7518, 0.245, 0.0804], ["Ga", 0.4924, 0.5075, 0.0834], ["In", 0.7561, 0.7473, 0.0804], ["As", 0.1035, 0.3725, 0.04], ["As", 0.3929, 0.1153, 0.0431], ["As", 0.1284, 0.8914, 0.0358], ["As", 0.3828, 0.6195, 0.0374], ["As", 0.6095, 0.3858, 0.0475], ["As", 0.8767, 0.1044, 0.0398], ["As", 0.6272, 0.88, 0.041], ["As", 0.8928, 0.6193, 0.0396], ["Ga", 0.9631, 0.2554, 0.004], ["In", 0.2718, 0.0218, 0.9911], ["Ga", 0.0159, 0.7474, 0.0029], ["In", 0.2341, 0.4996, 0.9981], ["Ga", 0.5125, 0.2487, 0.009], ["In", 0.7246, 0.0251, 0.9899], ["Ga", 0.5318, 0.7298, 0.0055], ["In", 0.7515, 0.4841, 0.0035], ["O", 0.74, 0.3041, 0.4696], ["O", 0.0594, 0.8694, 0.6445], ["B", 0.4735, 0.5046, 0.8936], ["O", 0.3999, 0.3567, 0.8037], ["B", 0.9182, 0.0451, 0.6629], ["O", 0.9355, 0.5174, 0.4921], ["O", 0.2013, 0.9677, 0.5507], ["O", 0.8775, 0.0372, 0.917], ["O", 0.5668, 0.1378, 0.7765], ["O", 0.1598, 0.2918, 0.4693], ["O", 0.766, 0.1073, 0.766], ["O", 0.0089, 0.3426, 0.5096], ["O", 0.1941, 0.8089, 0.9479], ["B", 0.3236, 0.884, 0.754], ["B", 0.683, 0.355, 0.6757], ["O", 0.0273, 0.3994, 0.7397], ["O", 0.2142, 0.2943, 0.657], ["B", 0.0059, 0.4584, 0.8823], ["B", 0.6773, 0.1689, 0.7801], ["B", 0.5349, 0.9886, 0.4583], ["B", 0.7462, 0.5516, 0.6805], ["B", 0.2889, 0.9041, 0.6818], ["B", 0.0863, 0.5259, 0.6479], ["O", 0.6921, 0.3601, 0.8864], ["O", 0.4154, 0.8172, 0.7622], ["B", 0.4569, 0.3733, 0.4616], ["O", 0.9249, 0.2339, 0.585], ["B", 0.5116, 0.9912, 0.5843], ["B", 0.9583, 0.4419, 0.52], ["B", 0.7778, 0.5486, 0.4292], ["O", 0.7325, 0.1983, 0.5965], ["O", 0.0337, 0.0601, 0.6647], ["O", 0.8735, 0.5716, 0.607], ["B", 0.4436, 0.7641, 0.6718], ["B", 0.0437, 0.5624, 0.8234], ["O", 0.7377, 0.8597, 0.4624], ["B", 0.1904, 0.0139, 0.7871], ["B", 0.1013, 0.0179, 0.5435], ["B", 0.0472, 0.4888, 0.7628], ["O", 0.3084, 0.9539, 0.4954], ["O", 0.0362, 0.6262, 0.6426], ["O", 0.0333, 0.9847, 0.5142], ["B", 0.6127, 0.8389, 0.9472], ["B", 0.453, 0.4689, 0.5775], ["O", 0.9813, 0.277, 0.4455], ["O", 0.9827, 0.0137, 0.8617], ["B", 0.611, 0.5117, 0.5312], ["B", 0.3566, 0.6791, 0.913], ["O", 0.8358, 0.2114, 0.8858], ["O", 0.1417, 0.1979, 0.9072], ["O", 0.4, 0.2379, 0.6711], ["O", 0.8175, 0.6297, 0.4546], ["B", 0.8347, 0.926, 0.4562], ["O", 0.0325, 0.5486, 0.8603], ["B", 0.0404, 0.3069, 0.4752], ["O", 0.5582, 0.4756, 0.9169], ["O", 0.0016, 0.7904, 0.7583], ["B", 0.3276, 0.3401, 0.5474], ["B", 0.6526, 0.3577, 0.4845], ["B", 0.94, 0.787, 0.9296], ["O", 0.2629, 0.3792, 0.5188], ["O", 0.35, 0.3205, 0.4621], ["O", 0.7842, 0.3156, 0.6873], ["O", 0.3839, 0.1241, 0.7538], ["B", 0.64, 0.391, 0.9183], ["O", 0.9304, 0.2342, 0.7218], ["O", 0.845, 0.1291, 0.673], ["O", 0.0598, 0.4722, 0.8], ["B", 0.9355, 0.6519, 0.6251], ["O", 0.3484, 0.7922, 0.906], ["O", 0.0789, 0.185, 0.846], ["B", 0.4449, 0.1699, 0.5625], ["B", 0.785, 0.3067, 0.872], ["O", 0.5901, 0.2932, 0.666], ["B", 0.8599, 0.603, 0.4894], ["O", 0.665, 0.3518, 0.9524], ["B", 0.9607, 0.1529, 0.5615], ["B", 0.8848, 0.577, 0.9229], ["O", 0.6774, 0.808, 0.5233], ["O", 0.511, 0.803, 0.9618], ["O", 0.3535, 0.4099, 0.5763], ["O", 0.4343, 0.425, 0.8684], ["O", 0.2172, 0.9776, 0.664], ["O", 0.4814, 0.5283, 0.6082], ["B", 0.7306, 0.2615, 0.9697], ["B", 0.8758, 0.4741, 0.587], ["B", 0.2893, 0.2501, 0.6821], ["O", 0.8224, 0.6662, 0.5183], ["B", 0.8071, 0.3132, 0.8052], ["O", 0.4053, 0.6996, 0.588], ["B", 0.9447, 0.3208, 0.7466], ["B", 0.8178, 0.2741, 0.5919], ["B", 0.455, 0.6384, 0.6156], ["O", 0.032, 0.67, 0.8094], ["B", 0.896, 0.8354, 0.7588], ["O", 0.6753, 0.5812, 0.4149], ["O", 0.7796, 0.1708, 0.9481], ["O", 0.6021, 0.7451, 0.7578], ["O", 0.7834, 0.5725, 0.9434], ["O", 0.9243, 0.4754, 0.9096], ["O", 0.8734, 0.9449, 0.6498], ["B", 0.8321, 0.1435, 0.9162], ["O", 0.1038, 0.5971, 0.425], ["O", 0.3497, 0.8356, 0.5459], ["O", 0.469, 0.4689, 0.4419], ["O", 0.938, 0.8168, 0.9656], ["O", 0.5023, 0.7789, 0.7036], ["O", 0.2467, 0.2205, 0.7154], ["O", 0.0569, 0.3573, 0.8789], ["O", 0.3542, 0.8318, 0.6614], ["B", 0.4169, 0.392, 0.8348], ["O", 0.4307, 0.0549, 0.5663], ["O", 0.0566, 0.4165, 0.6354], ["O", 0.6746, 0.4566, 0.5052], ["O", 0.0249, 0.2171, 0.9597], ["B", 0.3041, 0.2874, 0.9643], ["O", 0.6091, 0.0426, 0.5965], ["O", 0.7032, 0.2619, 0.8007], ["O", 0.4275, 0.6102, 0.894], ["B", 0.0609, 0.0706, 0.8413], ["O", 0.5245, 0.2443, 0.7242], ["O", 0.5757, 0.9453, 0.4909], ["B", 0.1592, 0.3919, 0.6538], ["O", 0.5216, 0.4589, 0.5471], ["O", 0.8026, 0.7667, 0.7646], ["O", 0.4797, 0.6782, 0.6498], ["O", 0.3588, 0.2286, 0.5465], ["O", 0.6827, 0.9266, 0.7551], ["O", 0.832, 0.3492, 0.8401], ["O", 0.9516, 0.8598, 0.9007], ["O", 0.1889, 0.1054, 0.7639], ["O", 0.938, 0.4667, 0.5556], ["B", 0.9442, 0.8569, 0.6399], ["O", 0.6886, 0.7524, 0.934], ["O", 0.415, 0.2745, 0.9712], ["O", 0.286, 0.6308, 0.94], ["O", 0.2516, 0.386, 0.9561], ["B", 0.629, 0.1556, 0.5891], ["B", 0.6645, 0.8728, 0.4931], ["B", 0.028, 0.6856, 0.7719], ["B", 0.7029, 0.6561, 0.953], ["B", 0.2605, 0.3314, 0.4847], ["O", 0.8987, 0.7618, 0.6245], ["B", 0.7139, 0.6974, 0.5269], ["O", 0.4945, 0.879, 0.5906], ["O", 0.8827, 0.9504, 0.7537], ["O", 0.5444, 0.2205, 0.5733], ["O", 0.1134, 0.0623, 0.4268], ["B", 0.4143, 0.8077, 0.5754], ["O", 0.8499, 0.4642, 0.4181], ["O", 0.8239, 0.3236, 0.9895], ["B", 0.5037, 0.7819, 0.7408], ["O", 0.6474, 0.6287, 0.9853], ["O", 0.8021, 0.388, 0.5971], ["O", 0.1291, 0.6459, 0.9799], ["O", 0.3144, 0.9661, 0.9399], ["O", 0.8784, 0.3346, 0.777], ["O", 0.4304, 0.9473, 0.4443], ["B", 0.9313, 0.0377, 0.5088], ["O", 0.2837, 0.8055, 0.4516], ["B", 0.2871, 0.9199, 0.5306], ["O", 0.1173, 0.0083, 0.8159], ["B", 0.2886, 0.8605, 0.9304], ["B", 0.1041, 0.9697, 0.6576], ["O", 0.0634, 0.1008, 0.5672], ["O", 0.6354, 0.6226, 0.5397], ["O", 0.8153, 0.6264, 0.6864], ["O", 0.9428, 0.6735, 0.919], ["O", 0.8606, 0.0072, 0.4808], ["B", 0.1268, 0.2071, 0.9443], ["O", 0.0475, 0.5966, 0.7484], ["O", 0.1875, 0.5014, 0.6665], ["O", 0.29, 0.9115, 0.7191], ["O", 0.65, 0.9463, 0.9467], ["B", 0.8545, 0.2243, 0.6941], ["B", 0.4886, 0.1718, 0.7516], ["O", 0.6521, 0.1936, 0.9934], ["B", 0.2003, 0.6963, 0.955], ["O", 0.5898, 0.0558, 0.4345], ["O", 0.8883, 0.9022, 0.424], ["B", 0.5021, 0.2574, 0.6876], ["B", 0.7759, 0.9953, 0.7576], ["O", 0.8944, 0.1216, 0.5318], ["O", 0.5414, 0.3211, 0.4805], ["O", 0.2612, 0.9226, 0.7829], ["B", 0.2753, 0.1506, 0.7438], ["O", 0.6706, 0.4725, 0.6742], ["B", 0.6959, 0.8104, 0.759], ["B", 0.336, 0.8964, 0.4639], ["O", 0.2281, 0.1902, 0.9657], ["B", 0.9385, 0.9719, 0.893], ["B", 0.0882, 0.2469, 0.8776]]}, "definitions": "The barrier for holes is the channel's valence edge less the insulator's, and that for electrons is the insulator's conduction edge less the channel's. By our own rule, the glass's valence edge passes over one filled level for every 20 anions, which in oxides usually puts it 0.2 to 0.7 eV under the highest, and with nitrogen can put it further. Its conduction edge passes over up to as many empty levels that are spread over fewer than ten atoms.", "run_times": ["r²SCAN and HSE06 on the channel's crystal in our DFT code (8 atoms): 279 s on 16 vCPUs (AMD EPYC).", "melt, quench and vibrations of the glass with PET-MAD, 6 runs (130 atoms): 1,594 to 1,760 s each on 4 vCPUs (Intel Xeon).", "r²SCAN relaxation of the glass in our DFT code, 6 runs (130 atoms): 505 to 1,236 s each on 16 vCPUs (AMD EPYC, Intel Xeon).", "levels of the glass in our DFT code, once with HSE06 and twice with dielectric-dependent PBE0, 6 runs (130 atoms): 222 to 370 s each on 16 vCPUs (AMD EPYC, Intel Xeon).", "melt and quench of the insulator on the channel with PET-MAD, 10 runs (280 atoms): 721 to 2,027 s each on 16 vCPUs (AMD EPYC, Intel Xeon).", "r²SCAN relaxation of the stack in our DFT code, 10 runs (280 atoms): 276 to 573 s each on 16 vCPUs (AMD EPYC, Intel Xeon)."]}